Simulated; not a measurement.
{"formula": "CsCr(SO4)2", "space_group": "P-3", "property": "band gap", "method": {"name": "HSE06, without phonons or spin–orbit coupling", "program": "dft", "known_error": "In our tests on 44 magnetic insulators of 3d metals, HSE06 missed the measured gap, mostly an edge of absorption, by 0.7 eV on average, and was usually too wide."}, "notes": ["The least direct gap is taken within one spin.", "HSE06's band edges were sought on its k-mesh, at points where the ground state's bands lie at or near their edges, and where its own levels pointed to a narrower gap. So a place that symmetry doesn't fix is usually taken from those bands, and is only rough.", "Excitations within a partly filled d shell can absorb light far below this gap.", "Coordinates of k are in the reciprocal axes of the conventional cell.", "The remaining notes are on the crystal's structure and ground state.", "r²SCAN+U can choose the wrong magnetic order, or give one to a crystal that really has none."], "caution": "The crystal's structure or ground state is in some doubt; see the notes after the results.", "structure": {"cell": {"a": 4.839, "c": 8.882}, "sites": [["Cs", "1a", 0, 0, 0], ["Cr", "1b", 0, 0, 0.5], ["S", "2d", "1/3", "2/3", 0.313], ["O", "2d", "1/3", "2/3", 0.1494], ["O", "6g", 0.0667, 0.3579, 0.3684]], "relaxed_in": "r²SCAN+U (U = 1 eV on Cr)", "starting_structure": "a calculated one from the Open Quantum Materials Database"}, "values": {"band_gap_eV": 4.97, "gap_type": "indirect", "valence_top_at": "L", "conduction_bottom_at": "near k = (0.27, −0.13, 0.33)", "least_direct_gap_eV": 5.01, "least_direct_gap_at": "L", "sizes_of_the_largest_moments_within_atomic_spheres_μB": {"Cr": 2.47}}, "ground_state": {"method": "r²SCAN+U", "program": "dft", "energy_above_hull_meV_per_atom": 0, "band_gap_eV": 3.4, "magnetic_order": "ferromagnetic", "kind_of_order_is_decided_in_this_method": false}, "notes_on_the_results": {"notes": ["Both edges belong to the majority spin.", "The remaining notes are on the crystal's structure and ground state.", "The magnetic order is undecided, since the lowest states are too close to rank with confidence."]}, "run_times": {"this_property": ["HSE06 single point with band energies (12 atoms, 36 k-points, bands at 3 k-points, spin-polarised): 30 s on 16 vCPUs (Intel Xeon)."]}}